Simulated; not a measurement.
{"material": "Co(0001) on Ga₂O₃(0001) (corundum structure)", "family": "metal films on oxides and halides", "design": {"metal": "Co(0001)", "substrate": "alpha-Ga2O3(0001)"}, "interface": "Co(0001) on Ga₂O₃(0001) (corundum structure)", "metal_structure": "hcp", "model": "A clean film on a clean face, at 0 K. It is strained to a common cell with at least six of its atoms to a layer, and never to a smaller one or a multiple of that, even where the two lattices match, so it usually meets the face at many different sites. The work of adhesion is the work to part them, or twice the metal's surface energy if that is less. The contact angle follows from it by the Young–Dupré equation.", "method": "r²SCAN+rVV10 with PAW at 450 eV, in the DFT code. The learned potential PET-MAD searched for the face's reconstruction and the film's placing, and DFT relaxed the lowest that it found, with the ceramic's lower half held and the film's outer layers rigid. There is no dipole correction. Each material's crystal and surface energy, and an insulator's band edges, were calculated once beforehand, and aren't among this design's timed runs.", "check_against_measurements": {"summary": "The work of adhesion was compared with published wetting, mostly read at second hand (Harding 1970, Ogino 1973, Li 1992, Gladkikh 2015, and others). Nearly all is of liquid drops, whose works were divided by 0.78, the median ratio of the liquids' measured tensions to the calculated surface energies. On 46 pairs, changes were 0.73 J/m² off, against 0.84 for predicting none, but changes of substrate alone were no better than predicting none, and Fe, Co and Ni on silica came out about 1 J/m² too low. So the least change is supported only for a change of metal. A single contact angle, fitted to all pairs, does better, at 0.60. Pairs that reacted in the laboratory were left out, though some are allowed here, such as Ti on MgO. The angle was not scored, and the height and the barrier are unchecked. Three pairs that were found later, on Y₂O₃ and BaTiO₃, were missed by 0.4 to 0.6 J/m², and leave those figures nearly as they are. Only 16 of the listed crystals were compared, so the rest are unchecked, as are films of Sb, Bi and compounds.", "properties": {"work of adhesion": {"bar": "missed, with an error in a change of 0.73 J/m² where at most 0.45 was allowed, and 73% of signs right where 80% were needed", "least_change_taken_as_resolved": "0.8 J/m²"}}, "failed": {"a work of adhesion's change between two substrates": "an error in a change of 0.68 J/m², against a bar of 0.45 and 0.60 for predicting no change"}}, "known_limit": "The work to part is the strained film's, while the metal's surface energy is the unstrained one. The contact angle, the cap on the work of adhesion and any interface energy therefore mix the two, and may be biased where the strain changes the film's area by over 5%, as it does in this cell. The size of that bias wasn't calculated.", "warnings": ["The pair was screened for reactions by a potential with no spin, which can miss this metal's."], "work_of_adhesion_J_per_m2": 1.39, "work_to_part_J_per_m2": 1.39, "work_to_part_before_sides_relax_J_per_m2": 2.45, "work_to_part_by_PET_MAD_J_per_m2": 1.27, "given_back_as_sides_relax_J_per_m2": {"film": 0.44, "ceramic": 0.62}, "contact_angle_degrees": 117, "metal_surface_energy_J_per_m2": 2.55, "ceramic_surface_energy_mean_of_both_faces_J_per_m2": 1.48, "first_layer_above_highest_ceramic_atom_angstrom": 2.08, "first_layer_to_nearest_ceramic_atom": {"Co–Ga": {"least_angstrom": 2.46, "mean_angstrom": 2.77, "film_atoms": 13, "film_atoms_near_the_least": 8, "near_means_within_angstrom": 0.35}, "Co–O": {"least_angstrom": 1.97, "mean_angstrom": 2.86, "film_atoms": 13, "film_atoms_near_the_least": 3, "near_means_within_angstrom": 0.35}}, "in_the_top_angstrom_of_a_cell_of_the_bare_face": "2 Ga and 3 O", "area_angstrom2": 64.3, "film_principal_strains": [-0.0304, -0.0304], "angle_as_laid_between_film_shortest_in_plane_bond_and_face_shortest_repeat_degrees": 16.1, "k_mesh": [4, 4, 1], "electron_barrier_with_HSE06_edges_eV": 2.12, "ceramic_HSE06_gap_on_its_mesh_eV": 4.76, "barrier_range_over_the_middle_atoms_eV": 0.27, "barrier_definition": "The bulk's HSE06 conduction edge, lined up on the electrostatic potential at the slab's middle atoms, less the slab's r²SCAN+rVV10 Fermi level. The range is the span of those atoms' line-ups. That span is between single sites of a thin, relaxed slab, and isn't the mean's error. In 173 test designs the innermost atoms alone moved the mean by at most about 0.25 eV.", "bulk_HSE06_and_r2SCAN_edges_seconds_on_16_CPUs": 32, "structure_relaxed_by_PET_MAD": {"cell_angstrom": [[-7.462, -4.308, 0.0], [0.0, -8.616, 0.0], [0.0, 0.0, 26.395]], "elements": ["Ga", "Ga", "Ga", "O", "O", "O", "O", "O", "O", "O", "O", "O", "Ga", "Ga", "Ga", "Ga", "Ga", "Ga", "O", "O", "O", "O", "O", "O", "O", "O", "O", "Ga", "Ga", "Ga", "Ga", "Ga", "Ga", "O", "O", "O", "O", "O", "O", "O", "O", "O", "Ga", "Ga", "Ga", "Ga", "Ga", "Ga", "O", "O", "O", "O", "O", "O", "O", "O", "O", "Ga", "Ga", "Ga", "Co", "Co", "Co", "Co", "Co", "Co", "Co", "Co", "Co", "Co", "Co", "Co", "Co", "Co", "Co", "Co", "Co", "Co", "Co", "Co", "Co", "Co", "Co", "Co", "Co", "Co", "Co", "Co", "Co", "Co", "Co", "Co", "Co", "Co", "Co", "Co", "Co", "Co", "Co", "Co", "Co", "Co", "Co", "Co", "Co", "Co", "Co", "Co", "Co", "Co", "Co", "Co"], "positions_angstrom": [[-4.977, -5.747, 5.5], [-2.49, -1.439, 5.5], [-0.002, -5.747, 5.5], [-0.939, -7.246, 5.609], [-5.914, -7.246, 5.609], [-3.426, -2.937, 5.609], [-3.21, -5.809, 5.609], [-0.723, -1.5, 5.609], [-5.697, -10.117, 5.609], [-3.319, -8.494, 5.609], [-0.831, -4.185, 5.609], [-5.806, -4.185, 5.609], [-4.976, -8.618, 6.5], [-2.489, -4.31, 6.5], [-0.002, -0.002, 6.5], [-2.489, -7.182, 6.855], [-0.002, -2.874, 6.855], [-4.976, -2.874, 6.855], [-1.54, -8.615, 7.846], [-6.514, -8.615, 7.846], [-4.027, -4.307, 7.846], [-6.695, -5.643, 7.846], [-4.208, -9.951, 7.846], [-1.72, -5.643, 7.846], [-4.205, -7.286, 7.846], [-1.717, -2.978, 7.846], [-6.692, -11.594, 7.846], [-4.974, -5.744, 8.686], [-2.487, -1.436, 8.686], [0.0, -5.744, 8.686], [-4.986, -8.622, 9.264], [-2.48, -4.309, 9.265], [-0.007, 0.011, 9.265], [-3.423, -5.749, 10.124], [-0.958, -1.437, 10.068], [-5.957, -10.052, 10.172], [-5.751, -4.39, 10.121], [-3.256, -8.721, 10.068], [-0.758, -4.43, 10.173], [-5.762, -7.086, 10.123], [-3.26, -2.761, 10.068], [-0.764, -7.047, 10.171], [-2.511, -7.207, 11.057], [-0.022, -2.842, 11.063], [-4.948, -2.865, 11.054], [-4.98, -5.742, 11.453], [-2.493, -1.43, 11.403], [-0.014, -5.739, 11.512], [-4.036, -7.13, 12.309], [-1.559, -2.805, 12.278], [-6.568, -11.392, 12.572], [-1.765, -8.546, 12.272], [-6.761, -8.581, 12.567], [-4.264, -4.224, 12.303], [-1.642, -5.844, 12.567], [-6.654, -5.866, 12.302], [-4.156, -10.17, 12.274], [-4.898, -8.623, 12.905], [-2.543, -4.214, 12.902], [-0.054, -0.069, 12.907], [-4.231, -11.714, 14.977], [-5.966, -13.337, 15.044], [-5.421, -15.66, 15.038], [-4.862, -18.001, 15.106], [-7.694, -14.976, 14.978], [-7.104, -17.279, 14.524], [-6.514, -19.682, 14.529], [-9.391, -16.685, 15.104], [-8.89, -18.994, 14.516], [-8.271, -21.264, 15.098], [-11.137, -18.335, 15.039], [-10.602, -20.645, 14.976], [-9.996, -14.342, 15.009], [-5.257, -19.348, 16.911], [-6.946, -12.33, 16.928], [-6.38, -14.669, 16.931], [-5.812, -17.009, 16.926], [-8.667, -14.031, 16.928], [-8.039, -16.346, 16.915], [-7.514, -18.65, 16.605], [-10.4, -15.652, 16.929], [-9.786, -17.995, 16.93], [-9.246, -20.256, 16.911], [-4.632, -13.007, 16.932], [-4.068, -15.349, 16.929], [-10.936, -21.956, 16.93], [-4.262, -11.691, 18.891], [-5.984, -13.348, 18.891], [-5.41, -15.668, 18.891], [-4.836, -17.987, 18.891], [-7.706, -15.005, 18.891], [-7.132, -17.325, 18.891], [-6.558, -19.644, 18.891], [-9.428, -16.662, 18.891], [-8.854, -18.982, 18.891], [-8.28, -21.301, 18.891], [-11.15, -18.319, 18.891], [-10.576, -20.638, 18.891], [-10.002, -14.342, 18.891], [-5.219, -19.313, 20.895], [-6.941, -12.354, 20.895], [-6.367, -14.674, 20.895], [-5.793, -16.993, 20.895], [-8.663, -14.011, 20.895], [-8.089, -16.33, 20.895], [-7.515, -18.65, 20.895], [-10.385, -15.668, 20.895], [-9.811, -17.987, 20.895], [-9.237, -20.307, 20.895], [-4.645, -13.016, 20.895], [-4.071, -15.336, 20.895], [-10.959, -21.964, 20.895]]}, "structure_relaxed_by_DFT": {"cell_angstrom": [[-7.462, -4.308, 0.0], [0.0, -8.616, 0.0], [0.0, 0.0, 26.395]], "elements": ["Ga", "Ga", "Ga", "O", "O", "O", "O", "O", "O", "O", "O", "O", "Ga", "Ga", "Ga", "Ga", "Ga", "Ga", "O", "O", "O", "O", "O", "O", "O", "O", "O", "Ga", "Ga", "Ga", "Ga", "Ga", "Ga", "O", "O", "O", "O", "O", "O", "O", "O", "O", "Ga", "Ga", "Ga", "Ga", "Ga", "Ga", "O", "O", "O", "O", "O", "O", "O", "O", "O", "Ga", "Ga", "Ga", "Co", "Co", "Co", "Co", "Co", "Co", "Co", "Co", "Co", "Co", "Co", "Co", "Co", "Co", "Co", "Co", "Co", "Co", "Co", "Co", "Co", "Co", "Co", "Co", "Co", "Co", "Co", "Co", "Co", "Co", "Co", "Co", "Co", "Co", "Co", "Co", "Co", "Co", "Co", "Co", "Co", "Co", "Co", "Co", "Co", "Co", "Co", "Co", "Co", "Co", "Co", "Co"], "positions_angstrom": [[-4.977, -5.747, 5.5], [-2.49, -1.439, 5.5], [-0.002, -5.747, 5.5], [-0.939, -7.246, 5.609], [-5.914, -7.246, 5.609], [-3.426, -2.937, 5.609], [-3.21, -5.809, 5.609], [-0.723, -1.5, 5.609], [-5.697, -10.117, 5.609], [-3.319, -8.494, 5.609], [-0.831, -4.185, 5.609], [-5.806, -4.185, 5.609], [-4.976, -8.618, 6.5], [-2.489, -4.31, 6.5], [-0.002, -0.002, 6.5], [-2.489, -7.182, 6.855], [-0.002, -2.874, 6.855], [-4.976, -2.874, 6.855], [-1.54, -8.615, 7.846], [-6.514, -8.615, 7.846], [-4.027, -4.307, 7.846], [-6.695, -5.643, 7.846], [-4.208, -9.951, 7.846], [-1.72, -5.643, 7.846], [-4.205, -7.286, 7.846], [-1.717, -2.978, 7.846], [-6.692, -11.594, 7.846], [-4.974, -5.744, 8.686], [-2.487, -1.436, 8.686], [0.0, -5.744, 8.686], [-4.974, -8.619, 9.27], [-2.485, -4.309, 9.268], [-0.0, 0.002, 9.269], [-3.426, -5.752, 10.106], [-0.955, -1.443, 10.072], [-5.939, -10.067, 10.124], [-5.741, -4.399, 10.105], [-3.246, -8.723, 10.076], [-0.75, -4.42, 10.121], [-5.752, -7.08, 10.102], [-3.258, -2.759, 10.075], [-0.773, -7.057, 10.125], [-2.495, -7.2, 11.063], [-0.01, -2.853, 11.05], [-4.951, -2.87, 11.057], [-4.971, -5.746, 11.438], [-2.484, -1.436, 11.413], [-0.003, -5.745, 11.42], [-4.013, -7.12, 12.305], [-1.547, -2.817, 12.292], [-6.576, -11.426, 12.436], [-1.755, -8.554, 12.296], [-6.707, -8.589, 12.416], [-4.266, -4.228, 12.302], [-1.638, -5.825, 12.432], [-6.64, -5.889, 12.297], [-4.146, -10.176, 12.296], [-4.859, -8.611, 12.909], [-2.55, -4.217, 12.899], [-0.042, -0.103, 12.905], [-4.193, -11.698, 15.092], [-5.98, -13.339, 15.201], [-5.412, -15.674, 15.201], [-4.966, -18.041, 15.232], [-7.717, -14.956, 15.096], [-7.044, -17.216, 14.353], [-6.484, -19.752, 14.394], [-9.289, -16.743, 15.224], [-8.947, -18.979, 14.414], [-8.264, -21.163, 15.217], [-11.128, -18.312, 15.191], [-10.607, -20.674, 15.093], [-9.996, -14.338, 15.134], [-5.238, -19.353, 17.109], [-6.93, -12.281, 17.135], [-6.357, -14.643, 17.146], [-5.836, -17.022, 17.147], [-8.649, -14.003, 17.122], [-8.022, -16.337, 17.113], [-7.498, -18.643, 16.308], [-10.368, -15.666, 17.126], [-9.741, -18.016, 17.134], [-9.24, -20.252, 17.103], [-4.606, -13.023, 17.138], [-4.077, -15.349, 17.138], [-10.948, -21.962, 17.126], [-4.246, -11.685, 19.199], [-5.968, -13.342, 19.199], [-5.394, -15.662, 19.199], [-4.82, -17.982, 19.199], [-7.689, -14.999, 19.199], [-7.115, -17.319, 19.199], [-6.541, -19.638, 19.199], [-9.411, -16.656, 19.199], [-8.837, -18.976, 19.199], [-8.263, -21.296, 19.199], [-11.133, -18.313, 19.199], [-10.559, -20.633, 19.199], [-9.985, -14.336, 19.199], [-5.202, -19.307, 21.203], [-6.924, -12.348, 21.203], [-6.35, -14.668, 21.203], [-5.776, -16.987, 21.203], [-8.646, -14.005, 21.203], [-8.072, -16.325, 21.203], [-7.498, -18.644, 21.203], [-10.368, -15.662, 21.203], [-9.794, -17.982, 21.203], [-9.22, -20.301, 21.203], [-4.628, -13.011, 21.203], [-4.054, -15.33, 21.203], [-10.942, -21.958, 21.203]]}, "notes_on_the_results": {"warnings": ["The ceramic's top, from which the height is taken, is at its highest Ga, and 0.47 Å above the bare face's. Of the atoms in its outer 1 Å, 3 of 6 Ga have risen by 0.46 to 0.47 Å. The rest have kept their heights within 0.1 Å."]}, "run_times": ["search of a film's placings with PET-MAD (112 atoms): 81 s on 16 vCPUs (AMD EPYC).", "r²SCAN+rVV10 relaxation of a slab (112 atoms): 1,087 s on 60 vCPUs (Intel Xeon).", "r²SCAN+rVV10 relaxation of a slab, 4 runs (52 to 60 atoms): 108 to 1,803 s each on 16 vCPUs (AMD EPYC, Intel Xeon).", "r²SCAN+rVV10 levels of a slab (112 atoms): 164 s on 60 vCPUs (AMD EPYC)."]}